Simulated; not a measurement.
{"formula": "Ca8H2As4O", "space_group": "I4/mmm", "property": "spin–orbit splittings at the band edges", "method": {"name": "r²SCAN with spin–orbit coupling", "program": "dft", "known_error": "In our tests on 11 semiconductors with no atom heavier than tellurium, r²SCAN's split-off energies were typically 5% under the measured ones (in Carrier and Wei, arXiv:cond-mat/0403409), while its gaps are usually too narrow, and its spin splittings have had only one test against measurement (Sakano et al., arXiv:1205.3005)."}, "notes": ["The bands, and so the gap, were made self-consistent with spin–orbit coupling, with no atom moved.", "The crystal has an inversion, which with time reversal keeps every level twofold, so no band's spins are split.", "Coordinates of k are in the reciprocal axes of the conventional cell.", "The remaining notes are on the crystal's structure and ground state.", "The gap in r²SCAN is typically 20 to 30% too narrow, by our tests."], "values": {"r²SCAN_gap_without_the_coupling_eV": 1.52, "r²SCAN_gap_with_the_coupling_eV": 1.48, "valence_top_at": "zone-boundary point k = (0, 0, 1)", "conduction_bottom_at": "zone-boundary point k = (0.5, 0.5, 0)", "valence_spin_splitting_meV": 0, "valence_spin_splitting_coefficient_α_eV_Å": 0, "conduction_spin_splitting_meV": 0, "conduction_spin_splitting_coefficient_α_eV_Å": 0}, "structure": {"cell": {"a": 4.474, "c": 31.896}, "sites": [["Ca", "4c", 0, 0.5, 0], ["Ca", "4d", 0, 0.5, 0.25], ["Ca", "4e", 0, 0, 0.0842], ["Ca", "4e", 0, 0, 0.3417], ["H", "4e", 0, 0, 0.2724], ["As", "4e", 0, 0, 0.1789], ["As", "4e", 0, 0, 0.4336], ["O", "2a", 0, 0, 0]], "relaxed_in": "r²SCAN", "starting_structure": "a calculated one, made by putting other elements into a structure from the Materials Project or the Crystallography Open Database and relaxing it with the learned potential PET-OMat"}, "ground_state": {"method": "r²SCAN", "program": "dft", "energy_above_hull_meV_per_atom": 16, "magnetic_order": "none"}, "notes_on_the_results": {"notes": ["Without the coupling, the valence edge at the zone-boundary point k = (0, 0, 1) has three levels within 205 meV. With it, the second pair of levels there lies 166 meV lower than the first, and the third 283 meV lower. The closest fit to one threefold level has a split-off energy of 145 meV. That doesn't count as a value, since without the coupling another level lies only 120 meV beyond them, and may be among those pairs.", "Without the coupling, the conduction edge isn't a threefold level that lies clear of the other bands, so it gets no split-off energy."]}, "run_times": {"this_property": ["r²SCAN+SOC single point with band energies (15 atoms, 25 k-points, with a search for the band edges over many further k-points): 20 s on 16 vCPUs (Intel Xeon)."]}}